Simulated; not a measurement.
{"formula": "La2Mg3Ag2", "space_group": "C2/m", "property": "relaxed structure and formation energy", "method": {"name": "r²SCAN", "program": "dft", "known_error": "On alloys and other crystals with few anions or none in our tests, it missed measured formation enthalpies by 0.05 eV per atom and volumes by 1.5% on average. Its competing phases and elements may have used any of our builds. Put on one zero, their energies agreed within 0.13 meV per atom in nine of ten, but about one magnetic run in fifty ended in another state."}, "notes": ["The hull is built from a list of measured and predicted phases of these elements, in the same method. Most of those were relaxed by a learned potential and then loosely by DFT, which in a few left the potential's cell as it was.", "In our tests the cohesive energies of 22 transition metals missed by 0.4 eV per atom on average, and a compound carries its elements' errors in proportion.", "The states at the Fermi level are averaged over about 0.1 eV.", "A label such as Mg1 counts that element's sites, in the structure's order.", "The formation energy is relative to double hcp La, hcp Mg and fcc Ag."], "structure": {"cell": {"a": 10.762, "b": 4.437, "c": 7.743, "beta": 94.48}, "sites": [["La", "4i", 0.3708, 0, 0.6592], ["Mg", "2a", 0, 0, 0], ["Mg", "4i", 0.3238, 0, 0.1288], ["Ag", "4i", 0.0821, 0, 0.6551]], "relaxed_in": "r²SCAN", "before_relaxation": {"source": "a calculated one from the Alexandria database", "space_group": "C2/m", "cell": {"a": 10.853, "b": 4.486, "c": 7.654, "beta": 94.95}, "sites": [["La", "4i", 0.3733, 0, 0.6585], ["Mg", "2a", 0, 0, 0], ["Mg", "4i", 0.3204, 0, 0.13], ["Ag", "4i", 0.0855, 0, 0.6572]]}}, "values": {"formation_energy_eV_per_atom": -0.19, "energy_above_hull_meV_per_atom": 60, "cohesive_energy_eV_per_atom": 2.87, "band_gap_eV": 0.0, "states_at_fermi_level_per_eV_per_atom": 0.74, "unenhanced_sommerfeld_coefficient_mJ_per_K2_per_mol_of_atoms": 1.76, "density_g_per_cm3": 5.1, "volume_Å3_per_atom": 26.33, "magnetic_order": "none", "dimensions_of_bonding": 3, "is_polar": false, "nearest_neighbours_Å": {"Ag–Ag": 2.87, "Mg–Ag": 2.88, "La–Ag": 3.1}, "neighbours": {"La": "5 Ag (1 at 3.10, 2 at 3.18 and 2 at 3.36 Å), 6 Mg at 3.54 to 3.71 Å and 1 La at 3.86 Å", "Mg1": "2 Ag at 2.88 Å, 6 Mg (4 at 3.13 and 2 at 3.55 Å) and 4 La at 3.64 Å [distorted cuboctahedron]", "Mg2": "2 Ag at 2.91 Å, 5 Mg (2 at 3.13, 2 at 3.31 and 1 at 3.55 Å) and 4 La (2 at 3.54, 1 at 3.56 and 1 at 3.71 Å)", "Ag": "1 Ag at 2.87 Å, 3 Mg (1 at 2.88 and 2 at 2.91 Å) and 5 La (1 at 3.10, 2 at 3.18 and 2 at 3.36 Å)"}, "lowest_mixture_of_other_formulas": [{"formula": "LaMg2Ag", "space_group": "Cmcm", "share_of_atoms": 0.571, "formation_energy_eV_per_atom": -0.238, "structure_is_from": "OQMD"}, {"formula": "LaMgAg", "space_group": "P-62m", "share_of_atoms": 0.429, "formation_energy_eV_per_atom": -0.268, "structure_is_from": "the Materials Project"}], "energy_above_that_mixture_meV_per_atom": 60}, "notes_on_the_results": {"notes": ["DFT reaches this structure both by itself and after a learned potential has taken the relaxation's first steps. No distortion of lower symmetry was looked for, except any that an order of spins or orbitals brings, so the crystal may be unstable against one.", "Another structure of this formula, one from Alexandria in space group C2/m too but with its atoms arranged differently, lies 51 meV per atom below the crystal. That structure has a formation energy of −0.241 eV per atom and 25.8 Å³ per atom, and is listed with 7 atoms in its primitive cell. On its own mesh of k-points, that structure's gap is zero in r²SCAN.", "No lower state came from starting with parallel or opposed spins."]}, "run_times": {"relaxation_and_ground_state": ["The learned potential PET-MAD, first guess at the structure, which DFT may not use (7 atoms): 17 s on 4 vCPUs (AMD EPYC).", "r²SCAN single point, 8 runs (7 atoms): from 16 s (192 k-points, light settings) to 53 s (200 k-points, spin-polarised, light settings) on 4 vCPUs (Intel Xeon), summing to 3.8 min.", "r²SCAN single point, 5 runs: from 7 s (7 atoms, 540 k-points) to 27 s (14 atoms, 96 k-points, spin-polarised, light settings) on 16 vCPUs, summing to 78 s.", "r²SCAN relaxation, 2 runs (7 atoms): 11 s (200 k-points, 8 steps) and 15 s (240 k-points, 9 steps) on 16 vCPUs (AMD EPYC).", "r²SCAN relaxation (7 atoms, 72 k-points, 4 steps): 28 s on 4 vCPUs (Intel Xeon).", "r²SCAN single point with band energies (7 atoms, 240 k-points, bands at 353 k-points): 12 s on 16 vCPUs (AMD EPYC).", "Together these used 49 vCPU-minutes."]}}